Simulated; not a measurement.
{"formula": "SrNi6Ga12", "space_group": "R-3m", "property": "orbital make-up of the electronic states", "method": {"name": "r²SCAN, with Löwdin's projections of the states", "program": "our DFT code", "known_error": "In our tests on 61 crystals, our DFT code and VASP agreed within 0.05 eV on a centre and 1 point on a share nine times in ten, but another choice of orbitals often changes a share by 10 to 60% of itself, and typically moves a centre by 0.1 eV, or by 0.3 for an early metal's d and 0.7 for a metal's p."}, "notes": ["Our DFT code projects the states on free atoms' orbitals, made orthogonal by Löwdin's method, and our own script averages over energy, so counts and shares are approximate.", "A shell's centre is the mean energy of the middle 80% of its filled states, over all its element's atoms, and its marks are the means around their 10% and 90% points. Its count includes its share of the bonds, so a formally empty shell has one too.", "Energies are from the Fermi level, and states are counted down to −12 eV, or −17 for Ga 4s and Ga 4p. A shell may have gaps between its marks, so its centre is a mean and needn't be a level. Weight in a distant band can pull a mark far out, and the centre too.", "Densities of states are of both spins, and are converged to about 5%, except beside narrow peaks and in dips. Those at the Fermi level are averaged over about 0.1 eV, so beside a steep edge they take in its tail.", "The rest of the states lies in shells that aren't named, such as most elements' outer s, or in no orbital, as between the atoms. Most metals' empty p shells aren't projected on, so their neighbours' counts and shares take in part of that weight.", "The empty d shell of Sr is projected on for the shares, and not for the counts.", "The d shell of Sr is wide enough to take in part of the neighbours' states, so its weight at the Fermi level can be too high."], "values": {"filled_shells": {"Ni 3d": {"electrons_per_atom": 8.9, "centre_eV": -2.37, "lower_mark_eV": -3.7, "upper_mark_eV": -1.4}, "Ga 4s": {"electrons_per_atom": 1.1, "centre_eV": -6.78, "lower_mark_eV": -10.3, "upper_mark_eV": -2.5}, "Ga 4p": {"electrons_per_atom": 2.2, "centre_eV": -4.06, "lower_mark_eV": -8.9, "upper_mark_eV": -0.9}}, "states_at_the_fermi_level_per_eV_per_atom": 0.26, "mean_states_per_eV_per_atom_in_ranges_from_the_fermi_level": {"−1.5 to 0 eV": 0.4, "−0.3 to 0 eV": 0.29, "0 to 0.3 eV": 0.35, "0 to 1.5 eV": 0.31}, "shares_at_the_fermi_level_percent": {"Ga 4p": 40, "Ni 3d": 35, "Ga 4s": 15, "Sr 4d": 3, "the rest": 7}, "states_at_the_fermi_level_per_eV_per_atom_of_its_element": {"Sr 4d": 0.13, "Ni 3d": 0.29, "Ga 4s": 0.064, "Ga 4p": 0.17}}, "structure": {"cell": {"a": 10.874, "c": 8.48}, "sites": [["Sr", "3a", 0, 0, 0], ["Ni", "18h", 0.1404, 0.8596, 0.5792], ["Ga", "18g", 0.3836, 0, 0.5], ["Ga", "18h", 0.0868, 0.9132, 0.3266]], "relaxed_in": "r²SCAN", "starting_structure": "a calculated one from the Alexandria database"}, "ground_state": {"method": "r²SCAN", "program": "our DFT code", "energy_above_hull_meV_per_atom": 108, "magnetic_order": "none"}, "notes_on_the_results": {"notes": ["Within 1.5 eV of the Fermi level the density of states, per eV and atom and averaged over about 0.1 eV, is highest (0.95) at the lower end of that range. Within 1.5 eV of the Fermi level it is lowest (0.24) at +1.00 eV."]}, "run_times": {"this_property": ["Our DFT code, r²SCAN single point with density of states, 2 runs (19 atoms, 6×6×6 k-mesh, 11×11×11 k-mesh for the density of states): 75 to 85 s each on 16 vCPUs (Intel Xeon).", "Of these, the runs added for the analysis of the shells (methods run: r²SCAN) used 20 vCPU-minutes.", "Of these, the runs added for the analysis of the Fermi level (methods run: r²SCAN) used 23 vCPU-minutes.", "A calculation may also rest on runs that weren't added for it."]}}